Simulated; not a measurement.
{"fragment": "Al(CH3CH(CH2)CH3)(EtCp)", "formula": "AlC11H18", "abbreviations": {"CH3CH(CH2)CH3": "isobutyl, C4H9", "EtCp": "ethylcyclopentadienyl, C7H9"}, "face": "NiAl(110)", "about": "Part of a network of reactions for the thermal atomic layer deposition of NiAl on itself. The slab was cut from the crystal at rev-vdW-DF2's lattice (a = 2.881 Å), and is 6.2 Å thick, with its lowest 50% of atoms held and Al and Ni outermost. In rev-vdW-DF2 it had the lowest surface energy of 8 endings of 5 low-index faces that aren't polar, each in its smallest cell, at chemical potentials midway between those of the film's equilibria with its two neighbouring solids. In rev-vdW-DF2's tests of this slab with Cl, CO and an adatom, a finer k-mesh than the energies' moved an energy of adsorption by up to 0.02 eV (1.2%), a wider cell (where the site was the same) by 0.01 eV (1.1%), and more held layers by 0.04 eV (2.9%), where the percentages are of those energies' mean size.", "method": "Plane-wave PAW DFT. rev-vdW-DF2 made the structures and vibrations, from starts that learned potentials proposed, and r²SCAN+rVV10, optB88-vdW and RPBE are single points on those structures. optB88-vdW is close kin to rev-vdW-DF2, so their agreement shows little, and RPBE has no dispersion, so it binds large fragments too weakly. A star marks what is adsorbed. Each fragment is alone in its cell on a clean face, where a film that grows is crowded and rough. Energies are electronic, with no zero-point energy unless they say so. The slab is Al56Ni56, with its lowest 56 atoms held, in a cell of 1.64 nm² by 25 Å, with a dipole correction. Its k-mesh is 2×2 shifted for structures and 3×3 for energies, which are extrapolated from a Gaussian smearing of 0.2 eV. Each energy had a search for lower electronic states. rev-vdW-DF2's also tested for a magnet, and the other methods have spin only where it found one. Free molecules and solids were relaxed in rev-vdW-DF2 too, in cells and meshes of their own, and each method has one cutoff for them and the slab. Atoms count as bonded within 1.22 times the sum of their covalent radii plus 0.1 Å, and hollows of different stacking aren't told apart. Wavenumbers are with the slab held still, so by the reduced mass the stretch of a bond to one of its atoms is too low, by up to about half where that atom is much the lighter.", "search": "The learned potential PET-MAD relaxed 112 starts, which were made by docking it at random sites. It then tried 96 changes to the lowest. Another learned potential relaxed 144 more starts. DFT relaxed 4 of the proposed structures.", "known_errors": ["Against 9 binding energies of H, O and small molecules on Ru, Rh and Ir, derived from measurements, the mean absolute error was 0.33 eV (29% of the mean size) in rev-vdW-DF2, 0.49 (43%) in r²SCAN+rVV10, 0.33 (29%) in optB88-vdW and 0.29 (25%) in RPBE. In rev-vdW-DF2, all of them were too strong. RPBE's error is mostly that of NH₃ and two alkanes, which it binds too weakly or not at all. In rev-vdW-DF2, 7 differences between them of over 0.2 eV (0.61 on average) were 25% off, and 100% had the right sign. So rev-vdW-DF2 missed our pass mark (0.2 eV and 25%, with differences under 50% off and 85% right in sign). Trends between faces are barely tested. No measured case had a halogen, a precursor or a large ligand, or was on Mo or a compound.", "In all 26 whole reactions that were checked against tabulated enthalpies (of metal halides, carbonyls and RuO₄), all four methods put the way from the gaseous precursor to the film too far uphill, by a mean 1.6 to 1.9 eV a molecule (47% to 57% of the mean size). Their spread doesn't show this error, and how it's shared among the steps is unknown.", "A random 75 early fragments were searched again, about three times as hard and from another seed. In rev-vdW-DF2 that found a state over 0.1 eV lower (3% of a mean formation energy) in 6 of them, by at most 0.8 eV. The larger ones among them had had about 50 to 65 starts on PET-MAD, where later ones have 112."], "first_starts_that_became_something_else_on_PET-MAD": {"Al(EtCp)* + CH3CH(CH2)CH3*": 1}, "formation_energy_eV": {"reaction": "Al(solid) + 11 CH4(g) → Al(CH3CH(CH2)CH3)(EtCp)* + 13 H2(g)", "rev-vdW-DF2": 7.94, "r²SCAN+rVV10": 9.04, "optB88-vdW": 7.7, "RPBE": 11.14, "range": "3.44 eV, 38% of their mean size (1.34 eV without RPBE)", "signs": "agree"}, "in_rev-vdW-DF2": {"bonded": "Al to 2 Al and 2 Ni; C to 1 Al", "bonds_to_the_slab_Å": {"Al1–Ni(s)": [2.41, 2.68], "Al1–Al(s)": [2.92, 2.96], "C29–Al(s)": [2.53]}, "own_bonds_Å": {"Al1–C2": 2.01, "C2–C5": 1.54, "C5–C7": 1.53, "C5–C11": 1.53, "C15–C19": 1.53, "C19–C22": 1.49, "Al1–C23": 2.25, "C22–C23": 1.41, "Al1–C25": 2.31, "C23–C25": 1.46, "C25–C27": 1.41, "C22–C29": 1.42, "C27–C29": 1.43}, "bader_charge_e": 0.32, "bader_charges_e": {"Al1": 1.76, "C2": -0.66, "C5": 0.07, "C7": 0.02, "C11": 0.02, "C15": 0.03, "C19": 0.04, "C22": -0.02, "C23": -0.32, "C25": -0.29, "C27": -0.07, "C29": -0.25}, "work_function_eV": {"clean": 4.87, "with_it": 4.42}, "d_band_centre_of_the_bonded_atoms_when_clean_eV": -1.54, "largest_move_of_a_slab_atom_Å": 0.16, "wavenumbers_cm-1": "32 44 49 50 65 72 77 100 102 120 143 162 181 193 202 233 240 272 299 325 338 376 413 417 567 586 601 645 660 715 742 755 785 796 822 845 894 902 928 938 973 982 992 1030 1040 1041 1049 1060 1143 1153 1180 1184 1205 1235 1294 1299 1304 1340 1344 1355 1362 1366 1388 1393 1406 1425 1435 1438 1442 1447 1447 1469 2706 2792 2876 2907 2921 2927 2929 2953 2963 2983 2991 2991 2993 3014 3085 3092 3111 3121", "poses_and_their_eV_above_it_on_the_structures_mesh": [["Al to 2 Al and 2 Ni; C to 1 Al", 0.0], ["Al to 2 Al and 2 Ni", 0.03], ["Al to 2 Al and 2 Ni; C to 1 Al and 1 Ni (×2); C to 1 Ni (×2); C to 1 Al", 0.24]], "structure_Å": "Al1 0.00 0.00 1.99; C2 1.58 -0.18 3.22; H3 2.33 0.56 2.91; H4 1.24 0.13 4.23; C5 2.25 -1.56 3.33; H6 2.58 -1.87 2.31; C7 3.52 -1.51 4.19; H8 3.28 -1.21 5.22; H9 4.24 -0.78 3.79; H10 4.02 -2.49 4.23; C11 1.29 -2.64 3.84; H12 0.41 -2.75 3.18; H13 0.92 -2.39 4.85; H14 1.78 -3.62 3.89; C15 -4.89 -2.04 3.65; H16 -5.25 -3.08 3.64; H17 -5.53 -1.47 2.97; H18 -5.04 -1.63 4.66; C19 -3.42 -1.97 3.24; H20 -2.80 -2.59 3.90; H21 -3.32 -2.43 2.22; C22 -2.86 -0.60 3.17; C23 -1.57 -0.21 3.59; H24 -0.93 -0.83 4.23; C25 -1.42 1.22 3.36; H26 -0.62 1.85 3.76; C27 -2.62 1.67 2.79; H28 -2.85 2.71 2.54; C29 -3.50 0.56 2.64; H30 -4.56 0.65 2.42; Al(s) -1.00 1.86 -0.03; Al(s) 1.40 -1.57 -0.09; Ni(s) 1.32 0.95 -0.14; Ni(s) -0.92 -0.67 -0.13; Al(s) -3.30 0.14 0.15"}, "run_times": ["a search for a fragment's poses with the learned potential PET-MAD (142 atoms): 1,389 s on 16 vCPUs (AMD EPYC).", "relaxations with a learned potential, and not DFT (142 atoms): 26 s on one shared H100.", "rev-vdW-DF2 relaxation of a slab, 5 runs (112 to 142 atoms): 39 to 998 s each on 16 vCPUs (AMD EPYC, Intel Xeon).", "rev-vdW-DF2 single point on a slab, with a search for lower electronic states, 4 runs (112 to 142 atoms): 30 to 396 s each on 16 vCPUs (AMD EPYC).", "r²SCAN+rVV10 single point on a slab, with a search for lower electronic states, 2 runs (112 to 142 atoms): 181 to 410 s each on 16 vCPUs (AMD EPYC, Intel Xeon).", "optB88-vdW single point on a slab, with a search for lower electronic states, 2 runs (112 to 142 atoms): 49 to 653 s each on 16 vCPUs (AMD EPYC, Intel Xeon).", "RPBE single point on a slab, with a search for lower electronic states, 2 runs (112 to 142 atoms): 39 to 137 s each on 16 vCPUs (AMD EPYC, Intel Xeon).", "rev-vdW-DF2 force constants of an adsorbate by finite differences in the DFT code, 5 runs (142 atoms): 885 to 1,698 s each on 16 vCPUs (AMD EPYC, Intel Xeon)."]}